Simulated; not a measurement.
{"formula": "KSmP2S7", "space_group": "P2_1/c", "property": "refractive index and optical absorption", "method": {"name": "r²SCAN by independent particles, moved to HSE06's gap, without excitons, local fields, phonons or spin–orbit coupling", "program": "our DFT code", "known_error": "We have no test with 4f electrons held in the core, and in our tests on 54 other crystals with direct gaps over 1.2 eV, it missed the refractive index measured below the gap by 3% on average."}, "notes": ["Local fields, which are strong in a molecule or a molecular ion, would lower the index most along its bonds, and can halve the birefringence. The 4f electrons of Sm are held in the core, so every transition from or to them is missing, and the real crystal can absorb light below these onsets.", "The onsets share the error of HSE06's gap. In our tests on six semiconductors with 4f electrons in the core, HSE06's gap was narrower than the measured one, mostly an edge of absorption, by 0.35 eV on average and by up to 0.6.", "Coordinates of k are in the reciprocal axes of the conventional cell.", "The remaining notes are on the crystal's structure and ground state.", "Sm is calculated as trivalent, with its 4f electrons held in the core, so their moment and levels are left out. Its PAW file is pslibrary's, regenerated with an added f projector that was set by agreement with VASP.", "Sm's empty 4f level may really lie below the conduction band, and narrow the gap.", "The gap in r²SCAN is usually too narrow, unless a real 4f level lies inside it."], "values": {"refractive_index_at_long_wavelengths": 2.21, "electronic_permittivity": 4.89, "refractive_index_at_589_nm": 2.3, "refractive_index_at_589_nm_by_polarisation": {"at 6° from a": 2.24, "along b": 2.3, "nearly perpendicular to the ab plane": 2.37}, "birefringence_at_long_wavelengths": 0.104, "birefringence_at_589_nm": 0.132, "abbe_number": 18, "onset_of_direct_absorption_at_1_per_μm_eV": 3.85, "onset_above_band_gap_eV": 0.1, "onset_of_direct_absorption_at_10_per_μm_eV": 4.21, "direct_absorption_at_589_nm_per_μm": 0, "efficiency_of_an_ideal_solar_cell_0.5_μm_thick_by_direct_absorption_percent": 0.2}, "structure": {"cell": {"a": 9.716, "b": 12.418, "c": 9.049, "beta": 90.19}, "sites": [["K", "4e", 0.1058, 0.192, 0.1301], ["Sm", "4e", 0.3581, 0.6427, 0.6075], ["P", "4e", 0.2248, 0.6031, 0.9776], ["P", "4e", 0.3162, 0.0353, 0.8025], ["S", "4e", 0.1286, 0.7083, 0.1117], ["S", "4e", 0.1317, 0.5562, 0.7904], ["S", "4e", 0.1668, 0.5264, 0.4307], ["S", "4e", 0.2522, 0.0509, 0.5788], ["S", "4e", 0.3507, 0.1921, 0.8531], ["S", "4e", 0.409, 0.6707, 0.9257], ["S", "4e", 0.4871, 0.5576, 0.3212]], "relaxed_in": "r²SCAN", "starting_structure": "a measured one from the Crystallography Open Database"}, "ground_state": {"method": "r²SCAN", "program": "our DFT code", "energy_above_hull_meV_per_atom": 0, "magnetic_order_without_4f_moments": "none"}, "notes_on_the_results": {"notes": ["Every transition is moved up by 0.69 eV, which makes the least direct gap 3.76 eV, as in HSE06. That is also its band gap, to within 0.02 eV.", "The transition across r²SCAN's least direct gap, at a point near k = (0.02, 0.26, 0.11), is weak: its Kane energy 2|p|²/m is 0.03 eV, as a mean over polarisations. The first transition at that point whose mean Kane energy is 1 eV or more lies 0.72 eV higher.", "The polarisations' onsets lie close together: their spread, from where one reaches 1 per μm to where all do, is 0.06 eV.", "Up to 11 eV, the mean ε₂, smoothed by 0.1 eV, has peaks of 6.4 at 6.0 eV and 6.5 at 7.7 eV."]}, "run_times": {"this_property": ["Our DFT code, HSE06 single point with band energies (44 atoms, 4 k-points, bands at 5 k-points): 6.2 min on 32 vCPUs (AMD EPYC).", "Our DFT code, r²SCAN single point with independent-particle optics (44 atoms, 3×3×3 k-mesh, 362 bands, k·p interpolation between the k-points): 84 s on 16 vCPUs (AMD EPYC).", "Our DFT code, r²SCAN single point with independent-particle optics (44 atoms, 3×3×3 k-mesh, 1 k-point for the optics, 107 empty bands): 44 s on 16 vCPUs (AMD EPYC).", "Together these used 3.9 vCPU-hours."]}}